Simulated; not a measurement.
{"step": "SiHN(CH3)2* → N(CH3)2* + SiH*", "face": "δ-Ni₂Si(100)", "about": "Part of a network of reactions for the thermal atomic layer deposition of Ni2Si on itself. The slab was cut from the crystal at rev-vdW-DF2's lattice (a = 5.016, b = 3.715, c = 7.040 Å), and is 6.9 Å thick, with its lowest 44% of atoms held and Ni outermost. In rev-vdW-DF2 it had the lowest surface energy, by only 1 to 3%, of 57 endings of 9 low-index faces that aren't polar, each in its smallest cell, at chemical potentials midway between those of the film's equilibria with its two neighbouring solids. In rev-vdW-DF2's tests of this slab with Cl, CO and an adatom, a finer k-mesh than the energies' moved an energy of adsorption by up to 0.007 eV (0.5%), a wider cell (where the site was the same) by 0.009 eV (0.7%), and more held layers by 0.07 eV (5.0%), where the percentages are of those energies' mean size. The film is taken to be this form of the crystal, though it may grow in another, or be amorphous.", "method": "Plane-wave PAW DFT in our DFT code. rev-vdW-DF2 made the structures and vibrations, from starts that learned potentials proposed, and r²SCAN+rVV10, optB88-vdW and RPBE are single points on those structures. optB88-vdW is close kin to rev-vdW-DF2, so their agreement shows little, and RPBE has no dispersion, so it binds large fragments too weakly. A star marks what is adsorbed. Each fragment is alone in its cell on a clean face, where a film that grows is crowded and rough. Energies are electronic, with no zero-point energy unless they say so. The slab is Ni48Si24, with its lowest 32 atoms held, in a cell of 1.05 nm² by 25 Å, with a dipole correction. Its k-mesh is 2×2 shifted for structures and 3×3 for energies, which are extrapolated from a Gaussian smearing of 0.2 eV. Each energy had a search for lower electronic states. rev-vdW-DF2's also tested for a magnet, and the other methods have spin only where it found one. Wavenumbers are with the slab held still, so by the reduced mass the stretch of a bond to one of its atoms is too low, by up to about half where that atom is much the lighter. Reactants and products are each at their lowest found, and apart, from runs that aren't among those timed here. Atoms count as bonded within 1.22 times the sum of their covalent radii plus 0.1 Å, and hollows of different stacking aren't told apart.", "search": "The learned potential PET-MAD began 18 scans and 40 guesses with the bonds half made, and refined the lowest, which it also tried at 24 other places. Another learned potential climbed from 32 copies of the lowest tops. DFT tried 3 of the lowest paths, and a lower one may exist. Moves between sites and conformers are taken to be faster than the step. One calculator jumped between all these structures, which is the likely cause of any warning on its trajectory's energy.", "known_errors": ["Against 15 barriers of small molecules on Ru, Rh, Ir and NiAl, derived from measurements (three are those of functionals that match molecular beams, one of them RPBE), the mean absolute error was 0.41 eV (46% of the mean size) in rev-vdW-DF2, 0.50 (55%) in r²SCAN+rVV10, 0.35 (39%) in optB88-vdW and 0.16 (18%) in RPBE. On average rev-vdW-DF2 put the 7 from the gas 0.56 eV (77%) too low, the 5 splittings on the surface 0.29 eV (31%) too low and the 3 recombinations 0.28 eV (22%) too high. In rev-vdW-DF2, 29 differences between them of over 0.2 eV (0.87 on average) were 58% off, and 86% had the right sign. So rev-vdW-DF2 missed our pass mark (0.2 eV and 25%, with differences under 50% off and 85% right in sign). RPBE met it. Trends between faces are barely tested. No measured case had a halogen, a precursor or a large ligand, or was on Mo or a silicide.", "A random 162 steps were searched again on PET-MAD alone, about three times as hard and from another seed. In rev-vdW-DF2 its top was over 0.1 eV lower (about 14% of a typical barrier) in 24, and that much higher in 11. Only 10 of the lower ones were converged saddles that lead to the products, and those were at most 0.5 eV lower.", "As a test of the program alone, VASP made r²SCAN+rVV10 single points on the same structures for 1099 steps of smaller fragments without spin. Its barriers differed from our DFT code's by a mean 0.004 eV (0.6% of their mean size), and by at most 0.03."], "outcome": "The top is a saddle that was converged on DFT's forces, with a negative curvature along its mode. DFT relaxations from its two sides gave the structures before and after it. Those could stop at 0.05 eV/Å, so either may be a shelf and no true minimum.", "top_above_the_reactants_eV": {"rev-vdW-DF2": 1.09, "r²SCAN+rVV10": 1.18, "optB88-vdW": 1.09, "RPBE": 1.39, "range": "0.30 eV, 25% of their mean size (0.09 eV without RPBE)"}, "reaction_energy_eV": {"rev-vdW-DF2": 0.33, "r²SCAN+rVV10": 0.31, "optB88-vdW": 0.32, "RPBE": 0.52, "range": "0.21 eV, 57% of their mean size (0.02 eV without RPBE)", "signs": "agree"}, "rates": {"about": "By transition-state theory, at kT/h over the highest in free energy of the top and the two sides, with no tunnelling, diffusion or count of equivalent paths. Where two fragments meet, a constant is per site, and is to be multiplied by both coverages. The adsorbate's atoms vibrate harmonically on a rigid slab, with imaginary modes and those under 50 cm⁻¹ raised to that, which understates the entropy of what is loosely bound.", "°C": [200, 300, 400], "forward": {"rev-vdW-DF2_zero_point_change_to_the_top_eV": -0.05, "rev-vdW-DF2_prefactor_over_the_top_at_300_°C_per_s": "2.4e+12", "log10_rate_constant_per_s": {"rev-vdW-DF2": [1.3, 3.3, 4.7], "r²SCAN+rVV10": [0.3, 2.5, 4.0], "optB88-vdW": [1.2, 3.2, 4.6], "RPBE": [-1.9, 0.6, 2.4], "range": [3.2, 2.7, 2.3], "range_without_RPBE": [1.0, 0.8, 0.7]}}, "backward": {"rev-vdW-DF2_zero_point_change_to_the_top_eV": -0.06, "rev-vdW-DF2_prefactor_over_the_top_at_300_°C_per_s": "1.6e+13", "log10_rate_constant_per_s": {"rev-vdW-DF2": [5.8, 7.1, 8.0], "r²SCAN+rVV10": [4.5, 6.1, 7.2], "optB88-vdW": [5.5, 6.9, 7.9], "RPBE": [4.5, 6.0, 7.1], "range": [1.3, 1.1, 0.9], "range_without_RPBE": [1.3, 1.0, 0.8]}}}, "in_rev-vdW-DF2": {"apart": {"SiHN(CH3)2*": "Si to 3 Ni and 1 Si; H to 1 Ni", "N(CH3)2*": "N to 1 Ni and 1 Si", "SiH*": "Si to 4 Ni and 3 Si"}, "along_the_path": {"before": {"eV_against_the_top_on_the_structures_mesh": -0.61, "parting_N5–Si10_Å": 1.92, "bonded": "N to 1 Si; Si to 3 Ni and 2 Si; H to 1 Ni"}, "top": {"eV_against_the_top_on_the_structures_mesh": 0.0, "parting_N5–Si10_Å": 2.86, "bonded": "N to 1 Si; Si to 3 Ni and 1 Si; H to 1 Ni"}, "after": {"eV_against_the_top_on_the_structures_mesh": -0.66, "parting_N5–Si10_Å": 4.13, "bonded": "N to 1 Ni and 1 Si; Si to 2 Ni and 1 Si; H to 1 Ni"}}, "at_the_top": {"bonds_to_the_slab_Å": {"N5–Si(s)": [1.81], "Si10–Ni(s)": [2.21, 2.24, 2.58], "Si10–Si(s)": [2.67], "H11–Ni(s)": [1.58]}, "own_bonds_Å": {"C1–N5": 1.46, "N5–C6": 1.46, "Si10–H11": 1.71}, "bader_charge_e": -0.33, "bader_charges_e": {"C1": 0.32, "N5": -1.34, "C6": 0.32, "Si10": 0.72}, "work_function_eV": {"clean": 4.95, "with_it": 4.51}, "d_band_centre_of_the_bonded_atoms_when_clean_eV": -1.52, "largest_move_of_a_slab_atom_Å": 0.26, "wavenumbers_cm-1": "184i 84 96 146 147 209 241 258 271 282 299 438 496 913 972 1030 1062 1104 1124 1218 1383 1402 1412 1426 1428 1446 1533 2876 2888 2933 2943 2997 3010", "structure_Å": "C1 0.00 0.00 2.00; H2 0.11 0.53 2.96; H3 -0.42 -1.00 2.20; H4 -0.72 0.55 1.37; N5 1.31 -0.08 1.34; C6 2.28 -0.77 2.19; H7 1.99 -1.83 2.34; H8 3.28 -0.75 1.73; H9 2.34 -0.28 3.17; Si10 1.75 2.74 1.21; H11 3.31 2.14 1.55; Si(s) 1.73 0.18 -0.40; Ni(s) 1.30 2.28 -1.29; Si(s) 2.88 3.99 -0.86; Ni(s) 3.42 1.85 0.01; Ni(s) 0.64 4.27 0.07"}}, "run_times": ["a search for a fragment's poses with the learned potential PET-MAD (83 atoms): 906 s on 16 vCPUs (Intel Xeon).", "a search for a step's saddles with the learned potential PET-MAD (83 atoms): 1,298 s on 16 vCPUs (AMD EPYC).", "rev-vdW-DF2 search for a saddle and its ends in our DFT code, with the learned potential PET-MAD choosing the steps (83 atoms): 988 s on 16 vCPUs (Intel Xeon).", "rev-vdW-DF2 relaxation of a slab in our DFT code (72 atoms): 23 s on 16 vCPUs (AMD EPYC).", "rev-vdW-DF2 single point on a slab in our DFT code, with a search for lower electronic states, 3 runs (72 to 83 atoms): 17 to 282 s each on 16 vCPUs (AMD EPYC).", "r²SCAN+rVV10 single point on a slab in our DFT code, with a search for lower electronic states, 2 runs (72 to 83 atoms): 100 to 495 s each on 16 vCPUs (AMD EPYC, Intel Xeon).", "optB88-vdW single point on a slab in our DFT code, with a search for lower electronic states, 2 runs (72 to 83 atoms): 37 to 57 s each on 16 vCPUs (AMD EPYC).", "RPBE single point on a slab in our DFT code, with a search for lower electronic states, 2 runs (72 to 83 atoms): 30 to 103 s each on 16 vCPUs (AMD EPYC, Intel Xeon).", "searches for saddles and their ends with a learned potential, and not DFT (83 atoms): 10 s on one shared H100.", "rev-vdW-DF2 force constants of an adsorbate by finite differences in our DFT code, 2 runs (83 atoms): 612 to 700 s each on 16 vCPUs (Intel Xeon)."]}